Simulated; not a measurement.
{"formula": "CdSnP2", "space_group": "I-42d", "property": "point defect", "of": {"defect": "interstitial P"}, "method": {"name": "HSE06 supercell at one k-point, with the atoms held where r²SCAN+rVV10 left them after a search in PBEsol, and corrected for its size", "program": "VASP 6.6.1, with our DFT code for the band gap and the permittivities, and pydefect 0.10.1 for the correction", "known_error": "This sort of defect wasn't checked systematically, but donors' levels deeper than 0.1 eV were 0.3 eV from measured ones on average, and anion vacancies' 0.5 eV."}, "notes": ["Charges from +3 to −3 were calculated, in a supercell of 48 atoms whose images lie 11.0 Å apart. There, at one mean-value k-point, away from Γ, VASP relaxed 25 defect structures with PBEsol, and then, with r²SCAN+rVV10, the best at each charge that the defect held. A relaxation stops, often at its first step in the second functional, once it is predicted to gain under 4 meV more in the first or 8 meV in the second, and that gain is counted. One that runs out of steps may have up to 50 meV left. The size correction (after Kumagai and Oba) uses a static permittivity of 13.2 to 13.4 by axis.", "Each charge's spin was chosen in PBEsol, at a k-point that splits degenerate levels, so a higher one may be the true one. Only its likeliest places were calculated, so a lower one may have been missed. Only the nearest neighbours are listed, so longer bonds may be left out."], "caution": "The crystal's structure or ground state is in some doubt; see the notes after the results.", "values": {"host_band_gap_eV": 1.2, "stable_charges": [1, 0], "transition_levels": [{"charges": "+1/0", "above_valence_band_eV": 1.01, "below_conduction_band_eV": 0.2}]}, "structure": {"cell": {"a": 5.91, "c": 11.553}, "sites": [["Cd", "4a", 0, 0, 0], ["Sn", "4b", 0, 0, 0.5], ["P", "8d", 0.2571, 0.25, 0.125]], "relaxed_in": "r²SCAN+rVV10", "starting_structure": "a calculated one from the Materials Project"}, "ground_state": {"method": "r²SCAN+rVV10", "program": "our DFT code", "energy_above_hull_meV_per_atom": 0, "magnetic_order": "none"}, "notes_on_the_results": {"notes": ["VASP then ran HSE06 on five of the defect's structures and on the perfect cell, with the atoms held. Those are the states that were stable in r²SCAN or might become so, and the hybrid hasn't tested any other charge. The valence-band top is the perfect cell's highest level, moved by r²SCAN's step from its k-point to the true top, and the gap of 1.2 eV is HSE06's by our DFT code. These values leave out spin–orbit coupling, which hardly changes the ground state's gap.", "As the Fermi level rises through the gap, the defect's charge goes from +1 to 0. (+1/0) lies 1.01 eV above the valence-band top and 0.20 eV below the conduction-band bottom. No negative state was found to be stable in the gap (though the crossing (0/−1) lies only 0.01 eV inside the conduction band).", "Counting from the valence-band top, the study from r²SCAN+rVV10's energies, in the same gap, has (+1/0) at 0.90 eV; (0/−1) at 1.14 eV.", "At a charge of 0, with one unpaired electron and 67% of the atoms' spin on two P, it has 1 P at 2.11 Å and 1 Sn at 2.44 Å, and one P atom has moved 0.8 Å away from it. At a charge of +1, it has 2 P at 2.18 to 2.23 Å and 1 Cd at 2.47 Å, and one Cd atom has moved 1.1 Å away from it.", "The remaining notes are on the crystal's structure and ground state.", "At its size, the gap in r²SCAN+rVV10 is typically 20 to 40% too narrow, by our tests, and can be under half the real one."]}, "run_times": {"this_property": ["Our DFT code, r²SCAN single point, 2 runs (8 atoms): 8 s (75 k-points) and 13 s (200 k-points) on 4 vCPUs (AMD EPYC).", "Our DFT code, r²SCAN single point with band energies, 3 runs (8 atoms): from 8 s (5×5×5 k-mesh, bands at 4 k-points) to 20 s (147 k-points, bands at 70 k-points) on 4 vCPUs (AMD EPYC), summing to 37 s.", "Our DFT code, HSE06 single point (8 atoms, 75 k-points): 27 s on 16 vCPUs (AMD EPYC).", "Our DFT code, r²SCAN DFPT Γ-point phonons, permittivity and Born charges with their ground state (8 atoms, 147 k-points, 147-point k-mesh for the density and further k-points of its own for the field's response): 46 s on 16 vCPUs (AMD EPYC).", "pydefect, finite-size charge corrections, 32 runs: 2 to 3 s each on 4 vCPUs (AMD EPYC), summing to 69 s.", "Its runs, timed or not, include those on the perfect crystal, and the semilocal search for the defect's structures."]}}